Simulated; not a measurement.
{"title": "an adsorbed NiCl taking Cl from the terrace, and leaving as NiCl₂, on NiAl(110) with 1 Cl on the cell's terrace", "sort": "a metal adatom's uptake of a ligand, and its desorption", "process": "chemical etching, by neutral molecules or atoms in a vacuum, with no ions, light or solvent", "equation": "*NiCl + *Cl → NiCl₂(g)", "notation": "A star marks an atom or group that is bound to the metal, and (g) one molecule in the gas. The adatom is written with every ligand that touches it, whether or not that also touches the terrace.", "surface": "NiAl(110), with one Ni adatom as *NiCl, and 1 further Cl on the terrace in each cell (1.1 per nm²). A learned potential relaxed 240 arrangements, and DFT 3 of the lowest that have just those ligands on the adatom, a further Cl near it and a whole terrace. The lowest that kept those ligands and the terrace in DFT is used, and another form may be lower.", "series": [{"series": "A metal's adatom takes a ligand from the terrace and desorbs (the element that it takes: Cl; the atoms of that element that it already has: 1; its other ligands, which are O atoms: 0; the atoms of that element on the cell's terrace: 1)", "what_changes": "the metal and its face", "here": "Ni on NiAl(110)"}, {"series": "A metal's adatom takes a ligand from the terrace and desorbs (the metal and its face: Ni on NiAl(110); the atoms of that element that it already has: 1; its other ligands, which are O atoms: 0; the atoms of that element on the cell's terrace: 1)", "what_changes": "the element that it takes", "here": "Cl"}, {"series": "A metal's adatom takes a ligand from the terrace and desorbs (the metal and its face: Ni on NiAl(110); the element that it takes: Cl; its other ligands, which are O atoms: 0; the atoms of that element on the cell's terrace: 1)", "what_changes": "the atoms of that element that it already has", "here": 1}, {"series": "A metal's adatom takes a ligand from the terrace and desorbs (the metal and its face: Ni on NiAl(110); the element that it takes: Cl; the atoms of that element that it already has: 1; its other ligands, which are O atoms: 0)", "what_changes": "the atoms of that element on the cell's terrace", "here": 1}], "method": {"slab": "The slab was cut from the bulk crystal, with 4 atomic layers. The lowest 2 are held at the bulk's places. For this record DFT relaxed all but the 32 held atoms of the slab's 67 (Al₃₂Ni₃₃Cl₂), in a periodic cell of 11.43 by 9.90 Å at 125° (0.92 nm²) that is 22.5 Å high.", "dft": "Plane-wave PAW DFT in our DFT code, with a cutoff of 510 eV (around which the plane waves fade out), a 3×3 mesh of k-points centred on Γ, Gaussian smearing of 0.2 eV and a dipole correction. Each gas is one molecule in a box, at the same cutoff. Structures were converged on r²SCAN+rVV10's own forces, to 0.03 eV/Å unless a doubt says otherwise, by our optimiser, in which a learned potential only chooses the next point. Each energy is then a single point with a search for lower electronic states, magnetic ones included. The values in rev-vdW-DF2 and RPBE are such single points on r²SCAN+rVV10's structures, and not those methods' own minima or saddles. RPBE has no dispersion term, so can put a state that dispersion binds, as it does a large adsorbed molecule, far too high. VASP 6.6.1 repeated some of r²SCAN+rVV10's single points, with its own PAW datasets and a cutoff of 600 eV.", "search": "Paths were searched with the potential PET-MAD (PET-MAD-S 1.6, learned from r²SCAN without spin), with D3(BJ) added. From 2 choices of reacting atoms it relaxed 95 poses with the bonds half made, tried to climb from 2 of them to saddles, and drove the bonds from 10 other starts, and found 12 paths, repeats included. The choices were of these sorts: with Cl pulled along the terrace; with Cl pulled off the terrace. 5 of the lowest paths were then tried in DFT. Each saddle has a negative curvature in DFT, and was followed down on both sides. A lower path, or another reaction altogether, may exist. Beside those counts, a second search from 22 new starts, with another learned potential, offered DFT one further path. DFT's choice at that stage came from it. Lastly, a learned potential tried 248 hops, turns and uptakes, in search of a lower route, with any minima that the terrace's symmetry or an exchange of like atoms relates taken as one. DFT sized 1 route, by a few steps of relaxation at new minima, and across the proposed modes of new saddles. The record gives the best that DFT then followed, with each saddle converged and followed down on both sides. Not every saddle's vibrations were calculated, and at those without, only a few directions were tested for a second negative curvature.", "zero_point_terms": "They are harmonic, from the vibrations of 9 atoms at and around the reacting bonds, with all the others held.", "warnings": "The optimiser's points go through the program's interface for dynamics, which can warn of a trajectory's energy whenever the search jumps to an unrelated structure. A real change of electronic state at a given structure shows against its single point, and is then listed as a doubt."}, "known_errors": ["This sort of step hasn't been checked against measurements. In a related check of 14 measured bonds of H, O, Cl and I atoms to metals, r²SCAN+rVV10 overbound by a mean 12% (28% in the four with a halogen), where RPBE erred by 5%.", "In 25 such steps whose site and path were searched again, from other seeds and harder, the barrier moved by a mean 0.09 eV (16%). It fell by 0.1 to 0.2 eV in four, and rose by 0.1 to 0.5 eV in six. ", "Energies are electronic ones, extrapolated to no smearing, with no zero-point, thermal or entropy terms and no spin–orbit coupling. They hold for this slab and coverage, and the slab's size wasn't varied for this case.", "The adatom stands for one that a step edge, an ion or earlier etching has supplied, and the cost of making it isn't included. Real metals often etch through a thicker reacted layer, or as dimers and trimers, which weren't calculated."], "doubts": ["The leaving molecule has an open shell, for which semilocal DFT without spin–orbit coupling is less sure. That bears only on the energies to the gas."], "reacting_bonds": {"mechanism_searched": "The adatom binds one more Cl, which may also stay bound to the terrace. The path ends at the adsorbed NiCl₂, if that has a minimum, and the desorption is then given only as an energy.", "bonds_to_form": ["Ni65–Cl67"], "bonds_free_to_break_or_stay": ["Ni51–Cl67", "Ni53–Cl67", "Al58–Cl67"]}, "outcome": "4 saddles were found on the path. The step's largest rise is from the surface before the step to the products apart. The barrier's saddle is that of the approach across the terrace, with the new bond's atoms still 4.7 Å apart. The new bond forms over another saddle than the barrier's, which r²SCAN+rVV10 puts at +0.13 eV from the surface before the step. At the path's end the new ligand is on 2 terrace atoms.", "values": [{"quantity": "barrier", "definition": "The energy of saddle 2 less that of the surface before the step. It's the path's largest rise from a minimum to a later saddle. Each method takes its own largest such value, among the sound states that it calculated, so in rev-vdW-DF2 and RPBE it's from the surface before the step to saddle 4.", "eV": {"r²SCAN+rVV10": 0.16, "rev-vdW-DF2": 0.13, "RPBE": 0.15}, "agreement": "The slab's 2 methods with dispersion span 0.03 eV, or 19% of r²SCAN+rVV10's value.", "zero_point_term_to_add_eV": {"r²SCAN+rVV10": -0.01}}, {"quantity": "reverse barrier", "definition": "The energy of saddle 2 less that of the path's end. It's the largest such rise on the way back from the path's end, from a minimum that has the new bond, and before any clearly lower one that lacks it. Each method takes its own largest such value, among the sound states that it calculated, so in rev-vdW-DF2 and RPBE it's from the path's end to saddle 4.", "eV": {"r²SCAN+rVV10": 0.06, "rev-vdW-DF2": 0.05, "RPBE": 0.05}, "agreement": "The slab's 2 methods with dispersion span 0.01 eV.", "zero_point_term_to_add_eV": {"r²SCAN+rVV10": -0.01}}, {"quantity": "largest rise", "definition": "Each method's own largest rise from one state to a later one, between the reactants and the products, among the states that it calculated. In r²SCAN+rVV10 it's from the surface before the step to the products apart.", "eV": {"r²SCAN+rVV10": 2.62, "rev-vdW-DF2": 2.89, "RPBE": 1.67, "r²SCAN+rVV10 in VASP": 2.66}, "agreement": "The slab's 2 methods with dispersion span 0.27 eV, or 10% of r²SCAN+rVV10's value.", "zero_point_term_to_add_eV": {"r²SCAN+rVV10": -0.03}}, {"quantity": "reaction energy", "definition": "The energy of the products apart less that of the surface before the step. It's negative where the step releases energy. The surface after was relaxed from an earlier path's end, and may not be in its lowest form.", "eV": {"r²SCAN+rVV10": 2.62, "rev-vdW-DF2": 2.89, "RPBE": 1.63, "r²SCAN+rVV10 in VASP": 2.66}, "agreement": "The slab's 2 methods with dispersion agree on the sign, and span 0.27 eV, or 10% of r²SCAN+rVV10's value. RPBE, without dispersion, has the same sign as r²SCAN+rVV10.", "zero_point_term_to_add_eV": {"r²SCAN+rVV10": -0.03}}, {"quantity": "reaction energy before anything leaves", "definition": "The energy of the path's end less that of the surface before the step. The path's end may not be the adsorbed product's lowest form.", "eV": {"r²SCAN+rVV10": 0.09, "rev-vdW-DF2": 0.08, "RPBE": 0.1}, "agreement": "The slab's 2 methods with dispersion agree on the sign, and span 0.01 eV. RPBE, without dispersion, has the same sign as r²SCAN+rVV10.", "zero_point_term_to_add_eV": {"r²SCAN+rVV10": 0.0}}, {"quantity": "desorption energy of what leaves", "definition": "The energy of the products apart less that of the path's end. It includes the surface's relaxation afterwards, and no barrier to it was searched for. The path's end may not be the adsorbed product's lowest form.", "eV": {"r²SCAN+rVV10": 2.53, "rev-vdW-DF2": 2.81, "RPBE": 1.53}, "agreement": "The slab's 2 methods with dispersion agree on the sign, and span 0.28 eV, or 11% of r²SCAN+rVV10's value. RPBE, without dispersion, has the same sign as r²SCAN+rVV10.", "zero_point_term_to_add_eV": {"r²SCAN+rVV10": -0.03}}, {"quantity": "reaction energy to the lowest adsorbed product found", "definition": "The energy of the lowest adsorbed product of a separate search, to which no path is given, less that of the surface before the step. In it the adatom is on 4 terrace atoms, and has Cl at 2.19 Å (on 1 terrace atom) and Cl at 2.19 Å (on 1 terrace atom).", "eV": {"r²SCAN+rVV10": -0.23, "rev-vdW-DF2": -0.14, "RPBE": -0.33, "r²SCAN+rVV10 in VASP": -0.21}, "agreement": "The slab's 2 methods with dispersion agree on the sign, and span 0.09 eV, or 39% of r²SCAN+rVV10's value. RPBE, without dispersion, has the same sign as r²SCAN+rVV10."}, {"quantity": "desorption energy from the lowest adsorbed product found", "definition": "The energy of the products apart less that of this adsorbed product. No barrier to it was searched for.", "eV": {"r²SCAN+rVV10": 2.84, "rev-vdW-DF2": 3.03, "RPBE": 1.96, "r²SCAN+rVV10 in VASP": 2.87}, "agreement": "The slab's 2 methods with dispersion agree on the sign, and span 0.19 eV, or 7% of r²SCAN+rVV10's value. RPBE, without dispersion, has the same sign as r²SCAN+rVV10."}], "rate_constants": {"about": "log₁₀ of rates in s⁻¹ over one saddle at one site, by harmonic transition-state theory. Each takes its method's energies, and r²SCAN+rVV10's quantum vibrations of the atoms that the zero-point terms cover, with those under 50 cm⁻¹ raised to that. The spread is that of the methods with dispersion. It isn't the whole error, since tunnelling, other paths, anharmonic motion and the other atoms' entropy are left out. None is given where a barrier is too low for the theory, or from a molecule that the method binds by under 3kT. They haven't been checked against measurements, and aren't rates of growth or etching.", "tables": [{"of": "From the surface before the step over saddle 2. The products lie above this saddle, so the whole step can be far slower. In rev-vdW-DF2 another of the path's rises is larger, so there the step can be slower than this.", "rates": [{"celsius": 25, "log10_per_second": {"r²SCAN+rVV10": 9.9, "rev-vdW-DF2": 11.6, "RPBE": null}, "spread_in_decades": 1.7}, {"celsius": 250, "log10_per_second": {"r²SCAN+rVV10": 11.0, "rev-vdW-DF2": 12.0, "RPBE": null}, "spread_in_decades": 1.0}, {"celsius": 600, "log10_per_second": {"r²SCAN+rVV10": 11.6, "rev-vdW-DF2": 12.2, "RPBE": null}, "spread_in_decades": 0.6}]}, {"of": "Backwards from the path's end over saddle 2.", "rates": [{"celsius": 25, "log10_per_second": {"r²SCAN+rVV10": 11.6, "rev-vdW-DF2": null, "RPBE": null}}, {"celsius": 250, "log10_per_second": {"r²SCAN+rVV10": 12.0, "rev-vdW-DF2": null, "RPBE": null}}, {"celsius": 600, "log10_per_second": {"r²SCAN+rVV10": 12.3, "rev-vdW-DF2": null, "RPBE": null}}]}]}, "states": {"about": "All of these are r²SCAN+rVV10's, unless a key names another method. An atom's number is its place in the cell, and a bonded neighbour is any atom within about 1.3 times the sum of the covalent radii, which at a saddle can be a mere contact. Energies count from the surface before the step, with any arriving gas far away. An imaginary wavenumber is from DFT's curvature along a direction that the optimiser's model gave, so its size is a lower limit. Atoms' moments are Hirshfeld's. Where a molecule has no bound empty level, its LUMO is a state of its box. A d band's centre is taken from 10 eV below the Fermi level to 5 eV above. The dipole is the whole cell's, and is positive where its positive end is on top.", "in_order": [{"state": "the surface before the step", "is": "a minimum", "energy_eV": 0.0, "lengths_Å": {"Ni65–Cl67": 4.46, "Ni51–Cl67": 4.19, "Ni53–Cl67": 4.23, "Al58–Cl67": 2.31}, "bonded_neighbours_Å": {"Ni51": "Ni65 2.32, Ni38 2.71, Ni53 2.75, Al43 2.32, Al58 2.35, Al59 2.40, Al41 2.44, Al57 2.56, Al64 2.62", "Ni53": "Al45 2.36, Al43 2.42, Al58 2.42, Al61 2.45, Al60 2.49, Al59 2.49, Ni51 2.75, Ni55 2.75, Ni37 2.78", "Al58": "Cl67 2.31, Ni51 2.35, Ni53 2.42, Ni37 2.51, Ni35 2.53, Ni52 2.59, Ni50 2.60, Al60 2.87, Al43 2.88, Al64 2.93, Al42 2.99", "Ni65": "Cl66 2.17, Ni51 2.32, Ni49 2.32, Al64 2.41, Al57 2.44", "Cl67": "Al58 2.31, Ni52 2.45, Ni50 2.45"}, "bader_charges_e": {"Ni51": -1.75, "Ni53": -1.79, "Al58": 1.85, "Ni65": -0.46, "Cl67": -0.72}, "work_function_eV": 4.96, "d_band_centres_from_the_fermi_level_eV": {"Ni51": -1.87, "Ni53": -1.83, "Ni65": -1.17}, "dipole_e_Å": 0.04}, {"state": "the path's start", "is": "a minimum", "energy_eV": 0.0, "lengths_Å": {"Ni65–Cl67": 4.46, "Ni51–Cl67": 4.19, "Ni53–Cl67": 4.23, "Al58–Cl67": 2.31}}, {"state": "saddle 1", "is": "a saddle", "energy_eV": 0.05, "lengths_Å": {"Ni65–Cl67": 4.82, "Ni51–Cl67": 4.28, "Ni53–Cl67": 3.75, "Al58–Cl67": 2.31}, "angles_deg": {"Ni51–Cl67–Ni65": 29, "Ni53–Cl67–Ni65": 64, "Al58–Cl67–Ni65": 49}, "imaginary_wavenumber_per_cm": 32, "bonded_neighbours_Å": {"Ni51": "Ni65 2.31, Ni53 2.71, Ni38 2.74, Al43 2.32, Al58 2.37, Al59 2.40, Al41 2.45, Al57 2.58, Al64 2.62", "Ni53": "Al45 2.35, Al43 2.40, Al61 2.46, Al60 2.48, Al59 2.49, Al58 2.49, Ni51 2.71, Ni37 2.74, Ni55 2.77, Ni40 2.78", "Al58": "Cl67 2.31, Ni51 2.37, Ni53 2.49, Ni52 2.55, Ni37 2.55, Ni50 2.56, Ni35 2.57, Al64 2.87, Al60 2.92, Al43 2.96, Al42 2.97", "Ni65": "Cl66 2.17, Ni51 2.31, Ni49 2.32, Al64 2.41, Al57 2.43", "Cl67": "Al58 2.31, Ni52 2.35"}, "bader_charges_e": {"Ni51": -1.72, "Ni53": -1.73, "Al58": 1.86, "Ni65": -0.48, "Cl67": -0.74}, "work_function_eV": 5.04, "dipole_e_Å": 0.0, "other_bonds_since_the_reactants": "Ni50–Cl67 parted"}, {"state": "intermediate 1", "is": "a minimum", "energy_eV": 0.02, "lengths_Å": {"Ni65–Cl67": 5.17, "Ni51–Cl67": 4.41, "Ni53–Cl67": 3.52, "Al58–Cl67": 2.49}, "other_bonds_since_the_reactants": "Al60–Cl67 formed, and Ni50–Cl67 parted"}, {"state": "saddle 2", "is": "a saddle", "energy_eV": 0.16, "lengths_Å": {"Ni65–Cl67": 4.72, "Ni51–Cl67": 3.94, "Ni53–Cl67": 2.89, "Al58–Cl67": 2.42}, "angles_deg": {"Ni51–Cl67–Ni65": 29, "Ni53–Cl67–Ni65": 70, "Al58–Cl67–Ni65": 52}, "imaginary_wavenumber_per_cm": 54, "bonded_neighbours_Å": {"Ni51": "Ni65 2.31, Ni53 2.70, Ni38 2.75, Al43 2.31, Al58 2.41, Al59 2.41, Al41 2.45, Al57 2.60, Al64 2.60", "Ni53": "Al45 2.36, Al43 2.40, Al61 2.46, Al59 2.48, Al60 2.53, Al58 2.55, Ni51 2.70, Ni37 2.75", "Al58": "Ni51 2.41, Ni50 2.46, Ni52 2.51, Ni37 2.54, Ni53 2.55, Ni35 2.60, Cl67 2.42, Al64 2.85, Al60 2.90, Al42 2.95, Al43 3.00", "Ni65": "Cl66 2.17, Ni51 2.31, Ni49 2.32, Al64 2.41, Al57 2.42", "Cl67": "Al60 2.41, Al58 2.42"}, "bader_charges_e": {"Ni51": -1.69, "Ni53": -1.5, "Al58": 1.84, "Ni65": -0.49, "Cl67": -0.82}, "work_function_eV": 5.04, "dipole_e_Å": -0.01, "other_bonds_since_the_reactants": "Al60–Cl67 formed, and Ni50–Cl67 and Ni52–Cl67 parted"}, {"state": "intermediate 2", "is": "a minimum", "energy_eV": 0.11, "lengths_Å": {"Ni65–Cl67": 4.52, "Ni51–Cl67": 3.67, "Ni53–Cl67": 2.39, "Al58–Cl67": 2.48}, "other_bonds_since_the_reactants": "Al60–Cl67 formed, and Ni50–Cl67 and Ni52–Cl67 parted"}, {"state": "saddle 3", "is": "a saddle", "energy_eV": 0.14, "lengths_Å": {"Ni65–Cl67": 3.45, "Ni51–Cl67": 2.84, "Ni53–Cl67": 2.38, "Al58–Cl67": 2.29}, "angles_deg": {"Ni51–Cl67–Ni65": 42, "Ni53–Cl67–Ni65": 104, "Al58–Cl67–Ni65": 82}, "imaginary_wavenumber_per_cm": 39, "bonded_neighbours_Å": {"Ni51": "Ni65 2.33, Ni38 2.71, Ni53 2.75, Ni35 2.77, Al43 2.34, Al41 2.40, Al59 2.46, Al57 2.55, Al58 2.56, Al64 2.60", "Ni53": "Cl67 2.38, Al45 2.40, Al43 2.44, Al61 2.46, Al59 2.51, Al60 2.55, Al58 2.61, Ni51 2.75", "Al58": "Cl67 2.29, Ni50 2.41, Ni52 2.43, Ni37 2.54, Ni35 2.54, Ni51 2.56, Ni53 2.61, Al42 2.87, Al64 2.89, Al60 2.90, Al43 3.03", "Ni65": "Cl66 2.17, Ni49 2.30, Ni51 2.33, Al64 2.42, Al57 2.44", "Cl67": "Al58 2.29, Ni53 2.38"}, "bader_charges_e": {"Ni51": -1.45, "Ni53": -1.31, "Al58": 1.84, "Ni65": -0.45, "Cl67": -0.73}, "work_function_eV": 5.03, "dipole_e_Å": 0.0, "other_bonds_since_the_reactants": "Ni50–Cl67 and Ni52–Cl67 parted"}, {"state": "intermediate 3", "is": "a minimum", "energy_eV": 0.12, "lengths_Å": {"Ni65–Cl67": 3.15, "Ni51–Cl67": 2.43, "Ni53–Cl67": 2.44, "Al58–Cl67": 2.32}, "other_bonds_since_the_reactants": "Ni50–Cl67 and Ni52–Cl67 parted"}, {"state": "saddle 4", "is": "a saddle", "energy_eV": 0.13, "lengths_Å": {"Ni65–Cl67": 2.83, "Ni51–Cl67": 2.36, "Ni53–Cl67": 2.78, "Al58–Cl67": 2.33}, "angles_deg": {"Ni51–Cl67–Ni65": 52, "Ni53–Cl67–Ni65": 113, "Al58–Cl67–Ni65": 96}, "imaginary_wavenumber_per_cm": 56, "bonded_neighbours_Å": {"Ni51": "Ni65 2.32, Ni53 2.66, Ni38 2.76, Al43 2.34, Al59 2.41, Al58 2.51, Al41 2.51, Al57 2.62, Al64 2.70, Cl67 2.36", "Ni53": "Al45 2.34, Al43 2.42, Al61 2.45, Al60 2.50, Al59 2.55, Al58 2.62, Ni51 2.66, Ni55 2.75, Ni37 2.78", "Al58": "Cl67 2.33, Ni52 2.40, Ni50 2.42, Ni51 2.51, Ni37 2.53, Ni35 2.55, Ni53 2.62, Al60 2.84, Al42 2.86, Al64 2.95, Al43 3.05", "Ni65": "Cl66 2.20, Ni49 2.29, Ni51 2.32, Al64 2.39, Al57 2.43", "Cl67": "Al58 2.33, Ni51 2.36"}, "bader_charges_e": {"Ni51": -1.23, "Ni53": -1.47, "Al58": 1.82, "Ni65": -0.44, "Cl67": -0.7}, "moments_muB": {"cell": 0.74, "Ni51": 0.15, "Ni53": 0.08, "Al58": 0.0, "Ni65": 0.32, "Cl67": 0.01}, "work_function_eV": 5.01, "dipole_e_Å": 0.01, "other_bonds_since_the_reactants": "Ni50–Cl67 and Ni52–Cl67 parted"}, {"state": "the path's end", "is": "a minimum", "energy_eV": 0.09, "lengths_Å": {"Ni65–Cl67": 2.39, "Ni51–Cl67": 2.39, "Ni53–Cl67": 3.28, "Al58–Cl67": 2.42}, "bonded_neighbours_Å": {"Ni51": "Ni65 2.31, Ni53 2.65, Ni38 2.77, Al43 2.33, Al59 2.40, Al58 2.45, Al41 2.53, Al57 2.65, Al64 2.72, Cl67 2.39", "Ni53": "Al45 2.32, Al43 2.40, Al61 2.46, Al60 2.47, Al59 2.53, Al58 2.59, Ni51 2.65, Ni55 2.73, Ni37 2.76, Ni40 2.78", "Al58": "Ni52 2.41, Ni51 2.45, Ni50 2.45, Ni35 2.59, Ni37 2.59, Ni53 2.59, Cl67 2.42, Al60 2.81, Al42 2.92, Al64 2.99, Al43 3.06", "Ni65": "Cl66 2.26, Cl67 2.39, Ni51 2.31, Ni49 2.32, Al64 2.37, Al57 2.46", "Cl67": "Ni65 2.39, Ni51 2.39, Al58 2.42"}, "bader_charges_e": {"Ni51": -1.28, "Ni53": -1.63, "Al58": 1.78, "Ni65": -0.37, "Cl67": -0.68}, "moments_muB": {"cell": 0.87, "Ni51": 0.2, "Ni53": 0.08, "Al58": 0.0, "Ni65": 0.35, "Cl67": 0.02}, "work_function_eV": 5.1, "dipole_e_Å": -0.03, "other_bonds_since_the_reactants": "Ni50–Cl67 and Ni52–Cl67 parted"}, {"state": "the surface after the step", "is": "a minimum", "bonded_neighbours_Å": {"Ni51": "Al43 2.38, Al41 2.38, Al58 2.48, Al59 2.48, Al57 2.48, Al64 2.48", "Ni53": "Al45 2.38, Al43 2.38, Al61 2.48, Al60 2.48, Al58 2.48, Al59 2.48", "Al58": "Ni51 2.48, Ni50 2.48, Ni52 2.48, Ni53 2.48, Ni35 2.56, Ni37 2.56, Al60 2.86, Al64 2.86, Al42 2.91, Al43 2.91"}, "bader_charges_e": {"Ni51": -1.81, "Ni53": -1.8, "Al58": 1.51}, "work_function_eV": 4.87, "dipole_e_Å": 0.08}, {"state": "the leaving gas", "is": "a molecule of NiCl₂", "lengths_Å": {"Ni65–Cl67": 2.04}, "bonded_neighbours_Å": {"Ni65": "Cl66 2.04, Cl67 2.04", "Cl67": "Ni65 2.04"}, "bader_charges_e": {"Ni65": 0.99, "Cl67": -0.49}, "moments_muB": {"molecule": 2.0, "Ni65": 1.55, "Cl66": 0.22, "Cl67": 0.22}, "homo_lumo_gap_eV": {"r²SCAN+rVV10": 2.19}}]}, "structures": {"about": "Positions in Å of the reacting groups and the atoms that hold them, with the vacuum along +z. The minima and saddles are r²SCAN+rVV10's. The slab is periodic in its plane, so two bonded atoms may be printed a cell apart.", "the path's start": "Ni49 2.67 4.04 11.95; Ni50 5.71 0.00 11.97; Ni51 5.89 4.10 11.93; Ni52 2.85 8.05 11.95; Ni53 8.63 4.06 11.92; Al57 4.30 6.06 12.31; Al58 7.17 2.14 12.13; Al60 10.04 2.02 12.09; Al64 4.25 2.07 12.15; Ni65 4.29 3.99 13.60; Cl66 4.23 5.87 14.69; Cl67 7.16 0.59 13.85", "saddle 1": "Ni49 2.65 4.06 11.96; Ni50 5.63 0.02 11.88; Ni51 5.91 4.08 11.94; Ni52 2.85 8.04 11.98; Ni53 8.62 4.05 11.89; Al57 4.30 6.06 12.29; Al58 7.14 2.07 12.18; Al60 10.05 2.02 12.07; Al64 4.27 2.06 12.19; Ni65 4.30 4.01 13.59; Cl66 4.30 5.90 14.67; Cl67 8.05 1.02 14.02", "saddle 2": "Ni49 2.65 4.05 11.96; Ni50 5.70 0.02 11.91; Ni51 5.91 4.05 11.93; Ni52 2.84 8.03 11.89; Ni53 8.61 4.06 11.92; Al57 4.29 6.05 12.28; Al58 7.14 1.99 12.19; Al60 10.04 1.98 12.17; Al64 4.29 2.04 12.19; Ni65 4.30 4.01 13.59; Cl66 4.26 5.89 14.67; Cl67 8.61 2.16 14.10", "saddle 3": "Ni49 2.67 4.06 11.95; Ni50 5.69 -0.01 11.92; Ni51 5.83 4.08 11.92; Ni52 2.88 8.05 11.90; Ni53 8.59 4.07 11.99; Al57 4.29 6.06 12.35; Al58 7.15 1.90 12.16; Al60 10.05 1.99 12.07; Al64 4.26 2.03 12.19; Ni65 4.24 3.98 13.62; Cl66 4.32 5.84 14.73; Cl67 7.59 3.22 13.98", "saddle 4": "Ni49 2.62 4.05 11.96; Ni50 5.69 0.00 11.91; Ni51 5.98 4.07 12.02; Ni52 2.88 8.03 11.91; Ni53 8.64 4.05 11.92; Al57 4.28 6.04 12.33; Al58 7.19 1.88 12.16; Al60 10.03 1.98 12.11; Al64 4.24 2.02 12.15; Ni65 4.25 3.95 13.56; Cl66 4.24 5.85 14.68; Cl67 6.97 3.28 14.00", "the path's end": "Ni49 2.62 4.05 11.96; Ni50 5.70 0.01 11.91; Ni51 6.01 4.05 12.01; Ni52 2.86 8.04 11.92; Ni53 8.66 4.04 11.88; Al57 4.26 6.02 12.33; Al58 7.20 1.92 12.21; Al60 10.01 1.98 12.14; Al64 4.21 2.01 12.12; Ni65 4.30 3.89 13.56; Cl66 4.24 5.87 14.64; Cl67 6.48 3.14 14.17"}, "run_times": ["search for an adatom's site with the learned potential PET-MAD and D3(BJ), 2 runs (67 atoms): 325 to 445 s each on 16 vCPUs (AMD EPYC, Intel Xeon).", "r²SCAN+rVV10 relaxation in our DFT code, with the learned potential PET-MAD choosing the steps, 10 runs (64 to 67 atoms): 62 to 472 s each on 16 vCPUs (AMD EPYC, Intel Xeon).", "r²SCAN+rVV10 single point in our DFT code, with a search for lower electronic states, 20 runs (64 to 67 atoms): 278 to 1,032 s each on 16 vCPUs (AMD EPYC, AMD EPYC 9755, Intel Xeon).", "r²SCAN+rVV10 relaxations of a molecule in our DFT code, from several shapes and spins (3 atoms): 1,708 s on 8 vCPUs (AMD EPYC).", "search for the step's paths with the learned potential PET-MAD and D3(BJ) (67 atoms): 302 s on 16 vCPUs (Intel Xeon).", "starts for a second search with the learned potential PET-MAD and D3(BJ) (67 atoms): 252 s on 8 vCPUs (AMD EPYC).", "searches for saddles and their ends with a learned potential, and not DFT, 6 runs (67 atoms): 11 to 42 s each on one shared H100.", "single points on a second search's paths with the learned potential PET-MAD and D3(BJ) (67 atoms): 42 s on 4 vCPUs (AMD EPYC).", "r²SCAN+rVV10 search for saddles and their ends in our DFT code, with the learned potential PET-MAD choosing the steps, 2 runs (67 atoms): 907 to 2,272 s each on 16 vCPUs (AMD EPYC, AMD EPYC 9755).", "r²SCAN+rVV10 relaxation of a molecule in our DFT code, with the learned potential PET-MAD choosing the steps, 2 runs (3 atoms): 156 to 158 s each on 8 vCPUs (Intel Xeon).", "r²SCAN+rVV10 single point of a molecule in our DFT code, with a search for lower electronic states, 2 runs (3 atoms): 45 to 74 s each on 8 vCPUs (AMD EPYC).", "rev-vdW-DF2 single point of a molecule in our DFT code, with a search for lower electronic states (3 atoms): 22 s on 8 vCPUs (AMD EPYC).", "RPBE single point of a molecule in our DFT code, with a search for lower electronic states (3 atoms): 12 s on 8 vCPUs (AMD EPYC).", "rev-vdW-DF2 single point in our DFT code, with a search for lower electronic states, 2 runs (67 atoms): 142 to 160 s each on 16 vCPUs (AMD EPYC).", "RPBE single point in our DFT code, with a search for lower electronic states, 2 runs (67 atoms): 119 to 239 s each on 16 vCPUs (AMD EPYC).", "rev-vdW-DF2 single points on 3 structures in our DFT code, with a search for lower electronic states (67 atoms): 507 s on 16 vCPUs (Intel Xeon).", "RPBE single points on 3 structures in our DFT code, with a search for lower electronic states (67 atoms): 299 s on 16 vCPUs (AMD EPYC).", "r²SCAN+rVV10 force constants by finite differences in our DFT code, 6 runs (64 to 67 atoms): 596 to 1,359 s each on 16 vCPUs (AMD EPYC, AMD EPYC 9755, Intel Xeon).", "r²SCAN+rVV10 force constants by finite differences in our DFT code (3 atoms): 174 s on 8 vCPUs (Intel Xeon).", "relaxations with a learned potential, and not DFT (67 atoms): 1 s on one shared H100.", "r²SCAN+rVV10 rough relaxation of a proposed saddle across its mode in our DFT code, with the learned potential PET-MAD choosing the steps, 4 runs (67 atoms): 46 to 81 s each on 16 vCPUs (AMD EPYC).", "r²SCAN+rVV10 rough relaxation of a proposed minimum in our DFT code, with the learned potential PET-MAD choosing the steps, 3 runs (67 atoms): 47 to 176 s each on 16 vCPUs (AMD EPYC, Intel Xeon).", "rev-vdW-DF2 single points on 5 structures in our DFT code, with a search for lower electronic states (67 atoms): 1,220 s on 16 vCPUs (AMD EPYC 9755).", "RPBE single points on 5 structures in our DFT code, with a search for lower electronic states (67 atoms): 1,100 s on 16 vCPUs (AMD EPYC 9755)."]}